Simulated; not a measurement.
{"formula": "Ca3Pt2Au", "space_group": "Cmmm", "property": "optical response and colour of a metal", "method": {"name": "r²SCAN", "program": "dft", "known_error": "In our tests on 21 metals, its reflectance near 633 nm missed the measured one by 4 percentage points in the median, but by 19 to 28 in copper, TiN and AuAl₂, and in an earlier test by 38 in VN."}, "notes": ["The spectrum is that of independent particles, without local fields or spin–orbit coupling. The free electrons' damping isn't calculated, but taken as 0.1 eV. The transitions between bands are smeared by 0.1 eV, and their lifetimes, which would smooth peaks and dips, are left out.", "A reflectance is a flat surface's at normal incidence, and the colour is that of its mirror reflection in daylight. They and ε are means over polarisations. The film is free-standing and has that mean ε, and the sunlight is AM1.5G. The sphere is far smaller than the wavelength, and a value for a range is a mean over photon energy.", "The lowest plasmon is taken as the first energy at which ε₁ rises through zero with an ε₂ under 2, or under 5 if that zero is sharp. The strongest peak of energy loss can lie far higher. Over 8 eV ε₁ often grazes zero, so the plasmon can be many eV wide, and another zero could have counted. Its energy hasn't been tested against measurement."], "structure": {"cell": {"a": 4.969, "b": 14.851, "c": 3.533}, "sites": [["Ca", "2a", 0, 0, 0], ["Ca", "4i", 0, 0.3272, 0], ["Pt", "4j", 0, 0.1635, 0.5], ["Au", "2c", 0.5, 0, 0.5]], "relaxed_in": "r²SCAN", "starting_structure": "a calculated one from the Alexandria database"}, "values": {"unscreened_plasma_energy_of_free_electrons_eV": 5.13, "least_unscreened_plasma_energy_over_polarisations_eV": 4.92, "polarisation_of_plasmon_and_onset": "none, as they are those of the mean ε", "lowest_plasmon_eV": 10.99, "interband_onset_eV": null, "reflectance_percent": {"450 nm": 57, "550 nm": 70, "633 nm": 74, "650 nm": 74}, "permittivity_at_633_nm": {"ε1": -16, "ε2": 16}, "interband_ε2": {"0.5 eV": 17, "0.75 eV": 16, "1 eV": 21, "1.25 eV": 28, "1.5 eV": 35, "2 eV": 14, "3 eV": 5.3, "5 eV": 4.3}, "plasmonic_quality_−ε1/ε2_at_633_nm": 0.99, "colour_CIELAB": {"L*": 87, "a*": -2, "b*": 11, "C*": 11}, "sunlight_absorbed_by_an_opaque_piece_percent": 35, "daylight_through_a_10_nm_film_percent": 33, "width_of_hyperbolic_range_eV": 0.0, "absorption_of_a_small_sphere_in_water_um2_per_um3": {"400 to 700 nm": 29, "700 to 1350 nm": 4.5}, "mean_interband_ε2_from_800_to_2500_nm": 24}, "ground_state": {"method": "r²SCAN", "program": "dft", "energy_above_hull_meV_per_atom": 33, "magnetic_order": "none"}, "notes_on_the_results": {"notes": ["The free electrons' plasma energy is 5.13 eV (5.2 along a, 4.9 along b and 5.3 along c). The mean ε₁ first rises through zero at 1.04 eV, but with an ε₂ of 25 that is too damped to count as a plasmon. The lowest zero that is sharp, or has little loss, is the plasmon at 10.99 eV.", "Up to 8 eV, the mean ε₂ of the transitions between bands has local peaks of 36 at 1.4 eV and 6.0 at 5.8 eV. It is already over 1 at 0.3 eV, the lowest energy that is looked at, so no onset is given. A clear window, in which it stays under 1 just above the plasmon, is looked for only where the plasmon lies under 5 eV.", "At 633 nm, depending on the polarisation, it reflects 73% along a, 72% along b and 76% along c, a contrast of 4 points.", "Between 0.5 and 5 eV, a small sphere of it in water absorbs with its most prominent peak at 3.83 eV, where its cross-section for each volume is 69 μm² per μm³ and ε is −0.97 + 4.2i. The sphere's plasmon needs ε₁ near −3.5 and a small ε₂.", "From 1.03 eV to 1.47 eV, ε₁ is negative for one polarisation and positive for another, and that is the widest of several such stretches. But to count as hyperbolic it has to be larger in size than ε₂ in both, and no such range is 0.05 eV wide. Within that stretch it comes nearest at 1.30 eV, where ε is 17 + 30i along a, 16 + 31i along b and −20 + 35i along c."]}, "run_times": {"this_property": ["r²SCAN single point with independent-particle optics (6 atoms, 432 k-points, 216-point k-mesh for the optics, 107 bands, k·p interpolation between the k-points): 58 s on 4 vCPUs (AMD EPYC)."]}}